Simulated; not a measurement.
{"series": "Core levels of the products of the adsorption of C4F6 on the metals, nitrides and oxides that meet in selective deposition", "what_changes": "the surface", "about": "These values are gathered from the members' own records, and the series may have further members that aren't given here. A pair of members is compared in the methods that have both. The methods disagree on it if two put it in opposite orders, each by more than any stated margin, and it's otherwise too close to tell if one is within that margin. Signs are counted likewise. A percentage is null where the mean size is within the margin. Agreement between methods doesn't show that they're right.", "quantities": [{"quantity": "F 1s binding energy from the Fermi level, in eV", "methods_and_checks": ["Plane-wave PAW DFT in VASP 6.6.1, as the difference of total energies with and without a core hole, corrected on a surface for the hole's periodic images. Each functional takes the same structure, which r²SCAN+rVV10 in our DFT code relaxed, mostly from a learned potential's proposal. Each element's binding energies are tied to one measured line, so the functionals' agreement on their size shows little, and it's their changes between members that test them. The runs have a frozen core, and on our test molecules r²SCAN's 2p shifts of Al, Si, P and S were on average 6 to 7% larger than all-electron PySCF's, by up to 0.6 eV, and some metals' were off by as large a share or more. A small shift whose initial- and final-state parts nearly cancel can be off by a larger one. A member with unlike atoms of an element gives the sort that its note names. Unless the quantity names an element, that atom can be of another element from one member to the next, as the one that binds comes first. Outside metals each face has its own zero, its vacuum level, so a change of binding energy between faces includes that of their potentials, and spectra wouldn't show it as it stands. Members can differ in their site and coverage, and their own records have the known errors."], "members": [{"member": "Ru(0001), with a quarter layer of O in hcp hollows (2×2)", "note": "1s of F, bonded to 2 Ru of the surface; its sort is unchecked against measurements", "r²SCAN": 682.88, "RPBE": 682.89, "PBEsol": 683.03}, {"member": "bare Mo(110)", "note": "1s of F, bonded to 3 Mo of the surface; its sort is unchecked against measurements", "r²SCAN": 684.59, "RPBE": 684.54, "PBEsol": 684.67}, {"member": "bare W(110)", "note": "1s of F, bonded to 2 W of the surface; its sort is unchecked against measurements", "r²SCAN": 684.13, "RPBE": 684.18, "PBEsol": 684.29}, {"member": "bare TiN(100)", "note": "1s of F, bonded to Ti of the surface; its sort is unchecked against measurements", "r²SCAN": 683.94, "RPBE": 683.83, "PBEsol": 683.87}, {"member": "TiN(111), with a full layer of O in the places of the next N, and H on one O in three", "note": "1s of F in C4HF5 (which has no bond to the surface), bonded to C; the mean of 1 at 687.35 and 4 at 687.65 in r²SCAN; its own record has a doubt; its sort is unchecked against measurements", "r²SCAN": 687.59, "RPBE": 687.53, "PBEsol": 687.5}], "agreement": {"margin": 0.1, "all methods": {"on_each_member's_sign": {"agree": 5, "disagree": 0}, "on_each_pair's_order": {"agree": 10, "disagree": 0}}, "RPBE against r²SCAN": {"on_each_member's_sign": {"agree": 5, "disagree": 0}, "on_each_pair's_order": {"agree": 10, "disagree": 0}, "mean_difference": -0.032, "mean_absolute_difference_as_percent_of_the_mean_size": 0.0, "mean_absolute_difference_in_changes_between_members_as_percent_of_their_mean_size": 3.9}, "PBEsol against r²SCAN": {"on_each_member's_sign": {"agree": 5, "disagree": 0}, "on_each_pair's_order": {"agree": 10, "disagree": 0}, "mean_difference": 0.046, "mean_absolute_difference_as_percent_of_the_mean_size": 0.0, "mean_absolute_difference_in_changes_between_members_as_percent_of_their_mean_size": 7.1}}}, {"quantity": "shift from free C4F6's F bonded to C, in eV", "methods_and_checks": ["Plane-wave PAW DFT in VASP 6.6.1, as the difference of total energies with and without a core hole, corrected on a surface for the hole's periodic images. Each functional takes the same structure, which r²SCAN+rVV10 in our DFT code relaxed, mostly from a learned potential's proposal. Each element's binding energies are tied to one measured line, so the functionals' agreement on their size shows little, and it's their changes between members that test them. The runs have a frozen core, and on our test molecules r²SCAN's 2p shifts of Al, Si, P and S were on average 6 to 7% larger than all-electron PySCF's, by up to 0.6 eV, and some metals' were off by as large a share or more. A small shift whose initial- and final-state parts nearly cancel can be off by a larger one. A member with unlike atoms of an element gives the sort that its note names. Unless the quantity names an element, that atom can be of another element from one member to the next, as the one that binds comes first. Outside metals each face has its own zero, its vacuum level, so a change of binding energy between faces includes that of their potentials, and spectra wouldn't show it as it stands. Members can differ in their site and coverage, and their own records have the known errors."], "members": [{"member": "Ru(0001), with a quarter layer of O in hcp hollows (2×2)", "note": "1s of F, bonded to 2 Ru of the surface; counted from free C4F6's F bonded to C (the mean of 4 such atoms, at 694.78 eV in r²SCAN); its sort is unchecked against measurements", "r²SCAN": -6.69, "RPBE": -6.66, "PBEsol": -6.42}, {"member": "bare Mo(110)", "note": "1s of F, bonded to 3 Mo of the surface; counted from free C4F6's F bonded to C (the mean of 4 such atoms, at 694.78 eV in r²SCAN); its sort is unchecked against measurements", "r²SCAN": -5.56, "RPBE": -5.58, "PBEsol": -5.35}, {"member": "bare W(110)", "note": "1s of F, bonded to 2 W of the surface; counted from free C4F6's F bonded to C (the mean of 4 such atoms, at 694.78 eV in r²SCAN); its sort is unchecked against measurements", "r²SCAN": -5.73, "RPBE": -5.71, "PBEsol": -5.55}, {"member": "bare TiN(100)", "note": "1s of F, bonded to Ti of the surface; counted from free C4F6's F bonded to C (the mean of 4 such atoms, at 694.78 eV in r²SCAN); its sort is unchecked against measurements", "r²SCAN": -8.13, "RPBE": -8.12, "PBEsol": -7.98}, {"member": "TiN(111), with a full layer of O in the places of the next N, and H on one O in three", "note": "1s of F in C4HF5 (which has no bond to the surface), bonded to C; the mean of 1 at -2.88 and 4 at -3.64 in r²SCAN; counted from free C4F6's F bonded to C (the mean of 2 such atoms, at 693.71 eV in r²SCAN) and free C4F6's F bonded to C (the mean of 4 such atoms, at 694.78 eV in r²SCAN); its own record has a doubt; its sort is unchecked against measurements", "r²SCAN": -3.49, "RPBE": -3.48, "PBEsol": -3.49}, {"member": "Si(100)-(2×1), with one H on each dimer atom", "note": "1s of F, bonded to Si of the surface; counted from free C4F6's F bonded to C (the mean of 4 such atoms, at 694.78 eV in r²SCAN); its sort is unchecked against measurements", "r²SCAN": -4.28, "HSE06": -4.44, "PBEsol": -4.35}, {"member": "amorphous SiO₂ with 4.1 Si–CH₃ per nm²", "note": "1s of F, bonded to Si of the surface; counted from free C4F6's F bonded to C (the mean of 4 such atoms, at 694.78 eV in r²SCAN); its sort is unchecked against measurements", "r²SCAN": -2.43, "HSE06": -2.52, "PBEsol": -2.49}, {"member": "α-cristobalite SiO₂(101) with 2.4 OSiMe₃ and 2.4 OH per nm²", "note": "1s of F in C4F6, bonded to C; the mean of 3 at -2.75 and 3 at -1.32 in r²SCAN; counted from free C4F6's F bonded to C (the mean of 6 such atoms, at 694.42 eV in r²SCAN, which lie from 693.71 to 694.79); its sort is unchecked against measurements", "r²SCAN": -2.03, "HSE06": -2.09, "PBEsol": -2.08}], "agreement": {"margin": 0.1, "all methods": {"on_each_member's_sign": {"agree": 8, "disagree": 0}, "on_each_pair's_order": {"agree": 28, "disagree": 0}}, "PBEsol against r²SCAN": {"on_each_member's_sign": {"agree": 8, "disagree": 0}, "on_each_pair's_order": {"agree": 28, "disagree": 0}, "mean_difference": 0.0788, "mean_absolute_difference_as_percent_of_the_mean_size": 2.6, "mean_absolute_difference_in_changes_between_members_as_percent_of_their_mean_size": 6.3}, "RPBE against r²SCAN": {"on_each_member's_sign": {"agree": 5, "disagree": 0}, "on_each_pair's_order": {"agree": 10, "disagree": 0}, "mean_difference": 0.01, "mean_absolute_difference_as_percent_of_the_mean_size": 0.3, "mean_absolute_difference_in_changes_between_members_as_percent_of_their_mean_size": 1.1}, "HSE06 against r²SCAN": {"on_each_member's_sign": {"agree": 3, "disagree": 0}, "on_each_pair's_order": {"agree": 3, "disagree": 0}, "mean_difference": -0.103, "mean_absolute_difference_as_percent_of_the_mean_size": 3.5, "mean_absolute_difference_in_changes_between_members_as_percent_of_their_mean_size": 4.4}}}, {"quantity": "C 1s binding energy from the Fermi level, in eV", "methods_and_checks": ["Plane-wave PAW DFT in VASP 6.6.1, as the difference of total energies with and without a core hole, corrected on a surface for the hole's periodic images. Each functional takes the same structure, which r²SCAN+rVV10 in our DFT code relaxed, mostly from a learned potential's proposal. Each element's binding energies are tied to one measured line, so the functionals' agreement on their size shows little, and it's their changes between members that test them. The runs have a frozen core, and on our test molecules r²SCAN's 2p shifts of Al, Si, P and S were on average 6 to 7% larger than all-electron PySCF's, by up to 0.6 eV, and some metals' were off by as large a share or more. A small shift whose initial- and final-state parts nearly cancel can be off by a larger one. A member with unlike atoms of an element gives the sort that its note names. Unless the quantity names an element, that atom can be of another element from one member to the next, as the one that binds comes first. Outside metals each face has its own zero, its vacuum level, so a change of binding energy between faces includes that of their potentials, and spectra wouldn't show it as it stands. Members can differ in their site and coverage, and their own records have the known errors."], "members": [{"member": "Ru(0001), with a quarter layer of O in hcp hollows (2×2)", "note": "1s of C in C4F5, bonded to 2 F and C, and to Ru of the surface; its sort is unchecked against measurements", "r²SCAN": 287.11, "RPBE": 287.06, "PBEsol": 287.21}, {"member": "bare Mo(110)", "note": "1s of C in C4F4, bonded to 2 C, and to 3 Mo of the surface; its sort is unchecked against measurements", "r²SCAN": 283.61, "RPBE": 283.68, "PBEsol": 283.86}, {"member": "bare W(110)", "note": "1s of C in C4F3, bonded to 2 C, and to 3 W of the surface; its sort is unchecked against measurements", "r²SCAN": 284.12, "RPBE": 284.18, "PBEsol": 284.34}, {"member": "bare TiN(100)", "note": "1s of C in C4F5, bonded to 2 C, and to Ti of the surface; its sort is unchecked against measurements", "r²SCAN": 284.18, "RPBE": 284.06, "PBEsol": 284.2}, {"member": "TiN(111), with a full layer of O in the places of the next N, and H on one O in three", "note": "1s of C in C4HF5 (which has no bond to the surface), bonded to 2 F and C; its own record has a doubt; its sort is unchecked against measurements", "r²SCAN": 288.62, "RPBE": 288.41, "PBEsol": 288.49}]}, {"quantity": "shift from free C4F6's C bonded to 2 F and C, in eV", "methods_and_checks": ["Plane-wave PAW DFT in VASP 6.6.1, as the difference of total energies with and without a core hole, corrected on a surface for the hole's periodic images. Each functional takes the same structure, which r²SCAN+rVV10 in our DFT code relaxed, mostly from a learned potential's proposal. Each element's binding energies are tied to one measured line, so the functionals' agreement on their size shows little, and it's their changes between members that test them. The runs have a frozen core, and on our test molecules r²SCAN's 2p shifts of Al, Si, P and S were on average 6 to 7% larger than all-electron PySCF's, by up to 0.6 eV, and some metals' were off by as large a share or more. A small shift whose initial- and final-state parts nearly cancel can be off by a larger one. A member with unlike atoms of an element gives the sort that its note names. Unless the quantity names an element, that atom can be of another element from one member to the next, as the one that binds comes first. Outside metals each face has its own zero, its vacuum level, so a change of binding energy between faces includes that of their potentials, and spectra wouldn't show it as it stands. Members can differ in their site and coverage, and their own records have the known errors."], "members": [{"member": "Ru(0001), with a quarter layer of O in hcp hollows (2×2)", "note": "1s of C in C4F5, bonded to 2 F and C, and to Ru of the surface; counted from free C4F6's C bonded to 2 F and C; its sort is unchecked against measurements", "r²SCAN": -3.78, "RPBE": -3.63, "PBEsol": -3.45}, {"member": "bare Mo(110)", "note": "1s of C in C4F4, bonded to C and F, and to 3 Mo of the surface; counted from free C4F6's C bonded to 2 F and C; its sort is unchecked against measurements", "r²SCAN": -6.18, "RPBE": -5.98, "PBEsol": -5.76}, {"member": "bare W(110)", "note": "1s of C in C4F3, bonded to F and C, and to 3 W of the surface; counted from free C4F6's C bonded to 2 F and C; its sort is unchecked against measurements", "r²SCAN": -5.51, "RPBE": -5.35, "PBEsol": -5.17}, {"member": "bare TiN(100)", "note": "1s of C in C4F5, bonded to C and 2 F; counted from free C4F6's C bonded to 2 F and C; its sort is unchecked against measurements", "r²SCAN": -5.01, "RPBE": -4.95, "PBEsol": -4.81}, {"member": "TiN(111), with a full layer of O in the places of the next N, and H on one O in three", "note": "1s of C in C4HF5 (which has no bond to the surface), bonded to 2 F and C; counted from free C4F6's C bonded to 2 F and C; its own record has a doubt; its sort is unchecked against measurements", "r²SCAN": -3.99, "RPBE": -3.96, "PBEsol": -3.92}, {"member": "Si(100)-(2×1), with one H on each dimer atom", "note": "1s of C in C4F5, bonded to 2 F and C; the mean of 1 at -2.32 and 1 at -2.37 in r²SCAN; counted from free C4F6's C bonded to 2 F and C; its own record has a doubt; its sort is unchecked against measurements. At least one line's energy was slow to settle, probably as electrons drifted into a level that the hole pulls down, so every functional's value may include some or all of that transfer.", "r²SCAN": -2.35, "HSE06": -2.38, "PBEsol": -2.35}, {"member": "amorphous SiO₂ with 4.1 Si–CH₃ per nm²", "note": "1s of C in C4F5, bonded to 2 F and C, and to C of the surface; counted from free C4F6's C bonded to 2 F and C; its sort is unchecked against measurements", "r²SCAN": -0.39, "HSE06": -0.34, "PBEsol": -0.4}, {"member": "α-cristobalite SiO₂(101) with 2.4 OSiMe₃ and 2.4 OH per nm²", "note": "1s of C in C4F6, bonded to 2 F and C, and to C of the surface; counted from free C4F6's C bonded to 2 F and C; its sort is unchecked against measurements", "r²SCAN": -1.65, "HSE06": -1.62, "PBEsol": -1.65}], "agreement": {"margin": 0.1, "all methods": {"on_each_member's_sign": {"agree": 8, "disagree": 0}, "on_each_pair's_order": {"agree": 28, "disagree": 0}}, "PBEsol against r²SCAN": {"on_each_member's_sign": {"agree": 8, "disagree": 0}, "on_each_pair's_order": {"agree": 28, "disagree": 0}, "mean_difference": 0.169, "mean_absolute_difference_as_percent_of_the_mean_size": 4.7, "mean_absolute_difference_in_changes_between_members_as_percent_of_their_mean_size": 8.6}, "RPBE against r²SCAN": {"on_each_member's_sign": {"agree": 5, "disagree": 0}, "on_each_pair's_order": {"agree": 10, "disagree": 0}, "mean_difference": 0.12, "mean_absolute_difference_as_percent_of_the_mean_size": 2.5, "mean_absolute_difference_in_changes_between_members_as_percent_of_their_mean_size": 7.0}, "HSE06 against r²SCAN": {"on_each_member's_sign": {"agree": 3, "disagree": 0}, "on_each_pair's_order": {"agree": 3, "disagree": 0}, "mean_difference": 0.0167, "mean_absolute_difference_as_percent_of_the_mean_size": 2.5, "mean_absolute_difference_in_changes_between_members_as_percent_of_their_mean_size": 4.1}}}, {"quantity": "shift from free C4F6's C bonded to 2 C and F, in eV", "methods_and_checks": ["Plane-wave PAW DFT in VASP 6.6.1, as the difference of total energies with and without a core hole, corrected on a surface for the hole's periodic images. Each functional takes the same structure, which r²SCAN+rVV10 in our DFT code relaxed, mostly from a learned potential's proposal. Each element's binding energies are tied to one measured line, so the functionals' agreement on their size shows little, and it's their changes between members that test them. The runs have a frozen core, and on our test molecules r²SCAN's 2p shifts of Al, Si, P and S were on average 6 to 7% larger than all-electron PySCF's, by up to 0.6 eV, and some metals' were off by as large a share or more. A small shift whose initial- and final-state parts nearly cancel can be off by a larger one. A member with unlike atoms of an element gives the sort that its note names. Unless the quantity names an element, that atom can be of another element from one member to the next, as the one that binds comes first. Outside metals each face has its own zero, its vacuum level, so a change of binding energy between faces includes that of their potentials, and spectra wouldn't show it as it stands. Members can differ in their site and coverage, and their own records have the known errors."], "members": [{"member": "Ru(0001), with a quarter layer of O in hcp hollows (2×2)", "note": "1s of C in C4F5, bonded to F and 2 C, and to Ru of the surface; counted from free C4F6's C bonded to 2 C and F; its sort is unchecked against measurements", "r²SCAN": -3.61, "RPBE": -3.45, "PBEsol": -3.24}, {"member": "bare Mo(110)", "note": "1s of C in C4F4, bonded to 2 C, and to 3 Mo of the surface; counted from free C4F6's C bonded to 2 C and F; its sort is unchecked against measurements", "r²SCAN": -5.92, "RPBE": -5.72, "PBEsol": -5.5}, {"member": "bare W(110)", "note": "1s of C in C4F3, bonded to 2 C, and to 3 W of the surface; counted from free C4F6's C bonded to 2 C and F; its sort is unchecked against measurements", "r²SCAN": -5.13, "RPBE": -4.99, "PBEsol": -4.84}, {"member": "bare TiN(100)", "note": "1s of C in C4F5, bonded to 2 C, and to Ti of the surface; counted from free C4F6's C bonded to 2 C and F; its sort is unchecked against measurements", "r²SCAN": -7.27, "RPBE": -7.17, "PBEsol": -6.99}, {"member": "TiN(111), with a full layer of O in the places of the next N, and H on one O in three", "note": "1s of C in C4HF5 (which has no bond to the surface), bonded to 2 C and F; counted from free C4F6's C bonded to 2 C and F; its own record has a doubt; its sort is unchecked against measurements", "r²SCAN": -3.32, "RPBE": -3.34, "PBEsol": -3.31}, {"member": "Si(100)-(2×1), with one H on each dimer atom", "note": "1s of C in C4F5, bonded to 2 C, and to Si of the surface; counted from free C4F6's C bonded to 2 C and F; its sort is unchecked against measurements", "r²SCAN": -4.69, "HSE06": -4.77, "PBEsol": -4.58}, {"member": "amorphous SiO₂ with 4.1 Si–CH₃ per nm²", "note": "1s of C in C4F5, bonded to F and 2 C; counted from free C4F6's C bonded to 2 C and F; its sort is unchecked against measurements", "r²SCAN": -0.47, "HSE06": -0.48, "PBEsol": -0.52}, {"member": "α-cristobalite SiO₂(101) with 2.4 OSiMe₃ and 2.4 OH per nm²", "note": "1s of C in C4F6, bonded to F and 2 C, and to Si of the surface; counted from free C4F6's C bonded to 2 C and F; its sort is unchecked against measurements", "r²SCAN": -2.14, "HSE06": -2.14, "PBEsol": -2.11}], "agreement": {"margin": 0.1, "all methods": {"on_each_member's_sign": {"agree": 8, "disagree": 0}, "on_each_pair's_order": {"agree": 27, "disagree": 0, "too_close_to_tell": 1}}, "PBEsol against r²SCAN": {"on_each_member's_sign": {"agree": 8, "disagree": 0}, "on_each_pair's_order": {"agree": 27, "disagree": 0, "too_close_to_tell": 1}, "mean_difference": 0.182, "mean_absolute_difference_as_percent_of_the_mean_size": 4.8, "mean_absolute_difference_in_changes_between_members_as_percent_of_their_mean_size": 8.3}, "RPBE against r²SCAN": {"on_each_member's_sign": {"agree": 5, "disagree": 0}, "on_each_pair's_order": {"agree": 10, "disagree": 0}, "mean_difference": 0.116, "mean_absolute_difference_as_percent_of_the_mean_size": 2.5, "mean_absolute_difference_in_changes_between_members_as_percent_of_their_mean_size": 4.9}, "HSE06 against r²SCAN": {"on_each_member's_sign": {"agree": 3, "disagree": 0}, "on_each_pair's_order": {"agree": 3, "disagree": 0}, "mean_difference": -0.03, "mean_absolute_difference_as_percent_of_the_mean_size": 1.2, "mean_absolute_difference_in_changes_between_members_as_percent_of_their_mean_size": 1.9}}}, {"quantity": "shift from the substrate's own line, of a surface atom that the species has changed, in eV", "methods_and_checks": ["Plane-wave PAW DFT in VASP 6.6.1, as the difference of total energies with and without a core hole, corrected on a surface for the hole's periodic images. Each functional takes the same structure, which r²SCAN+rVV10 in our DFT code relaxed, mostly from a learned potential's proposal. Each element's binding energies are tied to one measured line, so the functionals' agreement on their size shows little, and it's their changes between members that test them. The runs have a frozen core, and on our test molecules r²SCAN's 2p shifts of Al, Si, P and S were on average 6 to 7% larger than all-electron PySCF's, by up to 0.6 eV, and some metals' were off by as large a share or more. A small shift whose initial- and final-state parts nearly cancel can be off by a larger one. A member with unlike atoms of an element gives the sort that its note names. Unless the quantity names an element, that atom can be of another element from one member to the next, as the one that binds comes first. Outside metals each face has its own zero, its vacuum level, so a change of binding energy between faces includes that of their potentials, and spectra wouldn't show it as it stands. Members can differ in their site and coverage, and their own records have the known errors."], "members": [{"member": "Ru(0001), with a quarter layer of O in hcp hollows (2×2)", "note": "3d5/2 of surface Ru bonded to 9 Ru, and to C of the species; its sort is unchecked against measurements", "r²SCAN": -0.13, "RPBE": -0.13, "PBEsol": -0.14}, {"member": "bare Mo(110)", "note": "3d5/2 of surface Mo bonded to 10 Mo, and to 2 F of the species; its sort is unchecked against measurements", "r²SCAN": 0.17, "RPBE": 0.14, "PBEsol": 0.15}, {"member": "bare W(110)", "note": "4f7/2 of surface W bonded to 10 W, and to F of the species; the mean of 2 at -0.05 and 1 at 0.45 in r²SCAN; its sort is unchecked against measurements", "r²SCAN": 0.12, "RPBE": 0.11, "PBEsol": 0.12}, {"member": "bare TiN(100)", "note": "2p3/2 of surface Ti bonded to 5 N, and to F of the species; the mean of 1 at 0.21 and 1 at 0.92 in r²SCAN; its sort is unchecked against measurements", "r²SCAN": 0.57, "RPBE": 0.5, "PBEsol": 0.49}, {"member": "Si(100)-(2×1), with one H on each dimer atom", "note": "2p3/2 of surface Si bonded to H and 2 Si, and to F of the species; its sort is unchecked against measurements", "r²SCAN": 1.46, "HSE06": 1.45, "PBEsol": 1.27}, {"member": "amorphous SiO₂ with 4.1 Si–CH₃ per nm²", "note": "2p3/2 of surface Si bonded to 3 O, and to F of the species; its sort is unchecked against measurements", "r²SCAN": 0.62, "HSE06": 0.65, "PBEsol": 0.61}, {"member": "α-cristobalite SiO₂(101) with 2.4 OSiMe₃ and 2.4 OH per nm²", "note": "2p3/2 of surface Si bonded to O and 2 C, and to C of the species; its sort is unchecked against measurements", "r²SCAN": -1.67, "HSE06": -1.64, "PBEsol": -1.51}], "agreement": {"margin": 0.1, "all methods": {"on_each_member's_sign": {"agree": 7, "disagree": 0}, "on_each_pair's_order": {"agree": 19, "disagree": 0, "too_close_to_tell": 2}}, "PBEsol against r²SCAN": {"on_each_member's_sign": {"agree": 7, "disagree": 0}, "on_each_pair's_order": {"agree": 19, "disagree": 0, "too_close_to_tell": 2}, "mean_difference": -0.0214, "mean_absolute_difference_as_percent_of_the_mean_size": 9.9, "mean_absolute_difference_in_changes_between_members_as_percent_of_their_mean_size": 10.8}, "RPBE against r²SCAN": {"on_each_member's_sign": {"agree": 4, "disagree": 0}, "on_each_pair's_order": {"agree": 5, "disagree": 0, "too_close_to_tell": 1}, "mean_difference": -0.0275, "mean_absolute_difference_as_percent_of_the_mean_size": 11.1, "mean_absolute_difference_in_changes_between_members_as_percent_of_their_mean_size": 10.7}, "HSE06 against r²SCAN": {"on_each_member's_sign": {"agree": 3, "disagree": 0}, "on_each_pair's_order": {"agree": 3, "disagree": 0}, "mean_difference": 0.0167, "mean_absolute_difference_as_percent_of_the_mean_size": 1.9, "mean_absolute_difference_in_changes_between_members_as_percent_of_their_mean_size": 1.3}}}, {"quantity": "F 1s binding energy from the clean face's vacuum level, in eV", "methods_and_checks": ["Plane-wave PAW DFT in VASP 6.6.1, as the difference of total energies with and without a core hole, corrected on a surface for the hole's periodic images. Each functional takes the same structure, which r²SCAN+rVV10 in our DFT code relaxed, mostly from a learned potential's proposal. Each element's binding energies are tied to one measured line, so the functionals' agreement on their size shows little, and it's their changes between members that test them. The runs have a frozen core, and on our test molecules r²SCAN's 2p shifts of Al, Si, P and S were on average 6 to 7% larger than all-electron PySCF's, by up to 0.6 eV, and some metals' were off by as large a share or more. A small shift whose initial- and final-state parts nearly cancel can be off by a larger one. A member with unlike atoms of an element gives the sort that its note names. Unless the quantity names an element, that atom can be of another element from one member to the next, as the one that binds comes first. Outside metals each face has its own zero, its vacuum level, so a change of binding energy between faces includes that of their potentials, and spectra wouldn't show it as it stands. Members can differ in their site and coverage, and their own records have the known errors."], "members": [{"member": "Si(100)-(2×1), with one H on each dimer atom", "note": "1s of F, bonded to Si of the surface; its sort is unchecked against measurements", "r²SCAN": 690.5, "HSE06": 690.39, "PBEsol": 690.41}, {"member": "amorphous SiO₂ with 4.1 Si–CH₃ per nm²", "note": "1s of F, bonded to Si of the surface; its sort is unchecked against measurements", "r²SCAN": 692.35, "HSE06": 692.31, "PBEsol": 692.27}, {"member": "α-cristobalite SiO₂(101) with 2.4 OSiMe₃ and 2.4 OH per nm²", "note": "1s of F in C4F6, bonded to C; the mean of 3 at 691.68 and 3 at 693.10 in r²SCAN; its sort is unchecked against measurements", "r²SCAN": 692.39, "HSE06": 692.38, "PBEsol": 692.33}], "agreement": {"margin": 0.1, "all methods": {"on_each_member's_sign": {"agree": 3, "disagree": 0}, "on_each_pair's_order": {"agree": 2, "disagree": 0, "too_close_to_tell": 1}}, "HSE06 against r²SCAN": {"on_each_member's_sign": {"agree": 3, "disagree": 0}, "on_each_pair's_order": {"agree": 2, "disagree": 0, "too_close_to_tell": 1}, "mean_difference": -0.0533, "mean_absolute_difference_as_percent_of_the_mean_size": 0.0, "mean_absolute_difference_in_changes_between_members_as_percent_of_their_mean_size": 5.3}, "PBEsol against r²SCAN": {"on_each_member's_sign": {"agree": 3, "disagree": 0}, "on_each_pair's_order": {"agree": 2, "disagree": 0, "too_close_to_tell": 1}, "mean_difference": -0.0767, "mean_absolute_difference_as_percent_of_the_mean_size": 0.0, "mean_absolute_difference_in_changes_between_members_as_percent_of_their_mean_size": 1.6}}}, {"quantity": "C 1s binding energy from the clean face's vacuum level, in eV", "methods_and_checks": ["Plane-wave PAW DFT in VASP 6.6.1, as the difference of total energies with and without a core hole, corrected on a surface for the hole's periodic images. Each functional takes the same structure, which r²SCAN+rVV10 in our DFT code relaxed, mostly from a learned potential's proposal. Each element's binding energies are tied to one measured line, so the functionals' agreement on their size shows little, and it's their changes between members that test them. The runs have a frozen core, and on our test molecules r²SCAN's 2p shifts of Al, Si, P and S were on average 6 to 7% larger than all-electron PySCF's, by up to 0.6 eV, and some metals' were off by as large a share or more. A small shift whose initial- and final-state parts nearly cancel can be off by a larger one. A member with unlike atoms of an element gives the sort that its note names. Unless the quantity names an element, that atom can be of another element from one member to the next, as the one that binds comes first. Outside metals each face has its own zero, its vacuum level, so a change of binding energy between faces includes that of their potentials, and spectra wouldn't show it as it stands. Members can differ in their site and coverage, and their own records have the known errors."], "members": [{"member": "Si(100)-(2×1), with one H on each dimer atom", "note": "1s of C in C4F5, bonded to 2 C, and to Si of the surface; its sort is unchecked against measurements", "r²SCAN": 289.48, "HSE06": 289.56, "PBEsol": 289.51}, {"member": "amorphous SiO₂ with 4.1 Si–CH₃ per nm²", "note": "1s of C in C4F5, bonded to 2 F and C, and to C of the surface; its sort is unchecked against measurements", "r²SCAN": 295.7, "HSE06": 295.92, "PBEsol": 295.56}, {"member": "α-cristobalite SiO₂(101) with 2.4 OSiMe₃ and 2.4 OH per nm²", "note": "1s of C in C4F6, bonded to F and 2 C, and to Si of the surface; its sort is unchecked against measurements", "r²SCAN": 292.02, "HSE06": 292.19, "PBEsol": 291.99}]}]}